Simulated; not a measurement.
{"formula": "LiCdP", "space_group": "F-43m", "property": "relaxed structure and ground state", "method": {"name": "r²SCAN", "program": "VASP 6.6.1", "in_general": "The crystal is relaxed with density functional theory in VASP, a plane-wave PAW code, using r²SCAN, a meta-GGA functional, with spin. DFT starts from a learned potential's guess (PET-MAD or PET-OMat) where that lies near the starting structure, and from the starting structure too where the guess goes far. A few collinear magnetic orders are tried wherever a moment survives, and the relaxation keeps the starting symmetry unless such an order lowers it. All this is at 0 K, for perfectly ordered crystals, without zero-point energy, spin–orbit coupling, a Hubbard U or long-range dispersion forces. VASP gives the energies, forces and stresses, and our own optimiser moves the atoms and the cell, with the stress corrected for the finite cutoff."}, "values": {"volume_Å3_per_atom": 18.81, "density_g_per_cm3": 4.42, "formation_energy_eV_per_atom": -0.572, "cohesive_energy_eV_per_atom": 2.59, "band_gap_eV": 1.1, "least_direct_gap_eV": 1.1, "magnetic_order": "none"}, "structure": {"cell": {"a": 6.089}, "sites": [["Li", "4a", 0, 0, 0], ["Cd", "4b", 0.5, 0.5, 0.5], ["P", "4c", 0.25, 0.25, 0.25]], "relaxed_in": "r²SCAN", "starting_structure": "a calculated one from the Open Quantum Materials Database", "before_relaxation": {"space_group": "F-43m", "cell": {"a": 6.094}, "sites": [["Li", "4a", 0, 0, 0], ["Cd", "4b", 0.5, 0.5, 0.5], ["P", "4c", 0.25, 0.25, 0.25]]}}, "notes_on_the_results": {"notes": ["Relaxed LiCdP: space group F-43m, 3 atoms in the primitive cell, 18.81 Å³ per atom, 4.42 g/cm³", "Neighbours: Li has 4 P at 2.64 Å and 6 Cd at 3.04 Å [LiP₄ tetrahedron]. Cd has 4 P at 2.64 Å and 6 Li at 3.04 Å [CdP₄ tetrahedron]. P has 4 Li at 2.64 Å and 4 Cd at 2.64 Å [PLi₄Cd₄ cube].", "Formation energy: −0.572 eV per atom, from bcc Li (space group Im-3m), hcp Cd (space group P6_3/mmc) and black P (space group Cmce; measured enthalpies usually start from red P or else from white P, which lies higher).", "Magnetism: no moments survive from a start with parallel spins.", "Band gap (r²SCAN): 1.10 eV, direct, at Γ."]}, "run_times": {"this_calculation": ["The learned potential PET-MAD, first guess at the structure, which DFT may not use (3 atoms): 7 s on 4 vCPUs (AMD EPYC).", "VASP, r²SCAN single point, 2 runs (3 atoms): 44 s (5×5×5 k-mesh, spin-polarised, light settings) and 51 s (7×7×7 k-mesh) on 4 vCPUs (Intel Xeon).", "The learned potential PET-OMat, finite-difference Hessian to precondition DFT's relaxation (3 atoms): 9 s on 4 vCPUs (Intel Xeon).", "VASP, r²SCAN relaxation (3 atoms, 5×5×5 k-mesh, 3 steps): 2.2 min on 4 vCPUs (Intel Xeon).", "VASP, r²SCAN single point with band energies (3 atoms, 6×6×6 k-mesh, bands at 53 k-points): 93 s on 4 vCPUs (Intel Xeon).", "Together these used 22 vCPU-minutes."]}}